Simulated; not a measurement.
{"series": "O K edges: perfect cells of amorphous In–Ga–Zn oxide (In:Ga:Zn = 5:1:6)", "what_changes": "the cell, or the atom", "about": "These values are gathered from the members' own records, and the series may have further members that aren't given here. A pair of members is compared in the methods that have both. The methods disagree on it if two put it in opposite orders, each by more than any stated margin, and it's otherwise too close to tell if one is within that margin. Signs are counted likewise. A percentage is null where the mean size is within the margin. Agreement between methods doesn't show that they're right.", "quantities": [{"quantity": "the edge of an O drawn at random, in eV", "methods_and_checks": ["Plane-wave PAW DFT in VASP 6.6.1, with the potentials In_d, Ga_d_GW, Zn, O and H, at 450 eV, in a periodic amorphous cell of about 72 metal atoms, made self-consistent at the one k-point (¼, ¼, ¼). Each run begins with a rough one in PBEsol, which in a charged cell gives a BRMIX warning, as it starts from neutral atoms. Every run is a single point at a structure that r²SCAN relaxed in our DFT code, in a cell that a learned potential had quenched. The O K edge is the absorption of X-rays by one O's 1s electron, in the dipole approximation, as the mean of three polarisations. The cell is made self-consistent, without spin, with a whole 1s electron or half of one taken from that O and from the cell, in the meta-GGA r²SCAN or LAK. With that density held, the empty levels are found at four special k-points. A line's energy is its level, plus the cost in total energy of the whole hole in the same functional, plus one constant for each method, which puts crystalline ZnO's highest peak at 537.6 eV, the median of seven published spectra, which span 1.1 eV. Lines are Gaussians, 1 eV wide at half height, and there are no vibrations or excitations of a second electron. Everything is for 528 to 548 eV. The edge is where the cross-section first reaches 0.25 Mb, the mean energy is weighted by it, and a peak is a maximum that stands out by 3% of the highest. An initial-state shift is the depth of r²SCAN's 1s level with no hole, less the mean in the perfect cell. The O were drawn at random. In, Ga and Zn count as bonded to O within 2.65, 2.35 and 2.5 Å, and to H within 2.45, 2.2 and 2.25, and H to O within 1.3. At three sites in r²SCAN with a whole hole, a 3×3×3 mesh in place of the four k-points changed the cross-section by 1% on average, and moved the edge and peaks by at most 0.1 eV, though a faint peak can come or go. No larger cell was tried, and no second code has repeated a spectrum. Six measured peaks of crystalline β-Ga₂O₃, In₂O₃ and Mg(OH)₂ were compared with our nearest ones. On the scale that we had fixed beforehand, from the highest peaks of ZnO and MgO, r²SCAN's with a whole hole were 1.0 eV off on average, or 30% of the peaks' spacing, which misses our bar of 15%. That matched different peaks of MgO, so after seeing the spectra we set the scale here on ZnO alone. On it the miss is 0.5 eV (15%) with a whole hole in either functional, which is no fresh test. Half a hole does as well on the oxides, but gives no separate first peak in the hydroxide. The heights weren't checked, and we found no measured spectrum of a film like these or of a defect."], "members": [{"member": "cell 1, O 109 (In2Zn2)", "r²SCAN, whole hole": 531.47, "r²SCAN, half a hole": 531.24, "LAK, whole hole": 531.4}, {"member": "cell 1, O 120 (In2GaZn)", "r²SCAN, whole hole": 532.16, "r²SCAN, half a hole": 532.01, "LAK, whole hole": 532.14}, {"member": "cell 1, O 132 (In4)", "r²SCAN, whole hole": 531.8, "r²SCAN, half a hole": 531.58, "LAK, whole hole": 531.79}, {"member": "cell 1, O 133 (Zn4)", "r²SCAN, whole hole": 532.46, "r²SCAN, half a hole": 532.45, "LAK, whole hole": 532.42}, {"member": "cell 1, O 135 (Zn4)", "r²SCAN, whole hole": 531.69, "r²SCAN, half a hole": 531.61, "LAK, whole hole": 531.56}, {"member": "cell 1, O 143 (In3Zn)", "r²SCAN, whole hole": 531.74, "r²SCAN, half a hole": 531.56, "LAK, whole hole": 531.82}, {"member": "cell 1, O 96 (In3Zn)", "r²SCAN, whole hole": 531.66, "r²SCAN, half a hole": 531.42, "LAK, whole hole": 531.65}, {"member": "cell 1, O 98 (In2Zn2)", "r²SCAN, whole hole": 531.92, "r²SCAN, half a hole": 531.76, "LAK, whole hole": 531.86}, {"member": "cell 2, O 113 (InZn3)", "r²SCAN, whole hole": 531.82, "r²SCAN, half a hole": 531.64, "LAK, whole hole": 531.76}, {"member": "cell 2, O 118 (In2Ga)", "r²SCAN, whole hole": 531.85, "r²SCAN, half a hole": 531.86, "LAK, whole hole": 531.82}, {"member": "cell 2, O 121 (InGaZn2)", "r²SCAN, whole hole": 532.32, "r²SCAN, half a hole": 532.24, "LAK, whole hole": 532.3}, {"member": "cell 2, O 143 (In2Zn2)", "r²SCAN, whole hole": 531.35, "r²SCAN, half a hole": 531.03, "LAK, whole hole": 531.28}, {"member": "cell 2, O 72 (In2Zn2)", "r²SCAN, whole hole": 531.25, "r²SCAN, half a hole": 530.95, "LAK, whole hole": 531.21}, {"member": "cell 2, O 90 (In2Zn)", "r²SCAN, whole hole": 531.04, "r²SCAN, half a hole": 530.87, "LAK, whole hole": 530.96}, {"member": "cell 2, O 97 (In3)", "r²SCAN, whole hole": 531.3, "r²SCAN, half a hole": 531.07, "LAK, whole hole": 531.29}, {"member": "cell 2, O 99 (In2GaZn)", "r²SCAN, whole hole": 532.14, "r²SCAN, half a hole": 532.01, "LAK, whole hole": 532.06}, {"member": "cell 3, O 134 (Zn3)", "r²SCAN, whole hole": 531.78, "r²SCAN, half a hole": 531.62, "LAK, whole hole": 531.62}, {"member": "cell 3, O 139 (In3Zn)", "r²SCAN, whole hole": 531.56, "r²SCAN, half a hole": 531.43, "LAK, whole hole": 531.52}, {"member": "cell 3, O 144 (In2Ga)", "r²SCAN, whole hole": 531.52, "r²SCAN, half a hole": 531.4, "LAK, whole hole": 531.48}, {"member": "cell 3, O 160 (InZn2)", "r²SCAN, whole hole": 531.57, "r²SCAN, half a hole": 531.42, "LAK, whole hole": 531.5}, {"member": "cell 3, O 80 (InZn2)", "r²SCAN, whole hole": 531.41, "r²SCAN, half a hole": 531.3, "LAK, whole hole": 531.35}, {"member": "cell 3, O 86 (InGaZn2)", "r²SCAN, whole hole": 532.17, "r²SCAN, half a hole": 532.06, "LAK, whole hole": 532.08}, {"member": "cell 3, O 90 (Zn3)", "r²SCAN, whole hole": 531.59, "r²SCAN, half a hole": 531.38, "LAK, whole hole": 531.51}, {"member": "cell 3, O 99 (GaZn3)", "r²SCAN, whole hole": 532.59, "r²SCAN, half a hole": 532.51, "LAK, whole hole": 532.51}, {"member": "cell 4, O 130 (InZn3)", "r²SCAN, whole hole": 531.79, "r²SCAN, half a hole": 531.61, "LAK, whole hole": 531.67}, {"member": "cell 4, O 139 (In3Zn)", "r²SCAN, whole hole": 531.7, "r²SCAN, half a hole": 531.52, "LAK, whole hole": 531.65}, {"member": "cell 4, O 146 (InZn3)", "r²SCAN, whole hole": 532.1, "r²SCAN, half a hole": 531.96, "LAK, whole hole": 532.01}, {"member": "cell 4, O 149 (InZn3)", "r²SCAN, whole hole": 532.17, "r²SCAN, half a hole": 532.01, "LAK, whole hole": 532.1}, {"member": "cell 4, O 158 (In2Zn)", "r²SCAN, whole hole": 531.37, "r²SCAN, half a hole": 531.19, "LAK, whole hole": 531.31}, {"member": "cell 4, O 159 (In3Zn)", "r²SCAN, whole hole": 531.41, "r²SCAN, half a hole": 531.19, "LAK, whole hole": 531.37}, {"member": "cell 4, O 76 (In2Zn2)", "r²SCAN, whole hole": 531.21, "r²SCAN, half a hole": 531.0, "LAK, whole hole": 531.15}, {"member": "cell 4, O 99 (InZn3)", "r²SCAN, whole hole": 531.72, "r²SCAN, half a hole": 531.5, "LAK, whole hole": 531.7}, {"member": "cell 5, O 106 (InZn3)", "r²SCAN, whole hole": 531.9, "r²SCAN, half a hole": 531.66, "LAK, whole hole": 531.87}, {"member": "cell 5, O 118 (In2Zn)", "r²SCAN, whole hole": 530.82, "r²SCAN, half a hole": 530.55, "LAK, whole hole": 530.74}, {"member": "cell 5, O 129 (In3Zn)", "r²SCAN, whole hole": 531.35, "r²SCAN, half a hole": 531.09, "LAK, whole hole": 531.29}, {"member": "cell 5, O 134 (InGaZn2)", "r²SCAN, whole hole": 532.07, "r²SCAN, half a hole": 532.0, "LAK, whole hole": 532.01}, {"member": "cell 5, O 89 (In3Zn)", "r²SCAN, whole hole": 531.72, "r²SCAN, half a hole": 531.66, "LAK, whole hole": 531.65}, {"member": "cell 5, O 91 (In2Zn2)", "r²SCAN, whole hole": 531.82, "r²SCAN, half a hole": 531.62, "LAK, whole hole": 531.8}, {"member": "cell 5, O 96 (In2Zn2)", "r²SCAN, whole hole": 530.86, "r²SCAN, half a hole": 530.61, "LAK, whole hole": 530.79}, {"member": "cell 5, O 99 (In3Zn)", "r²SCAN, whole hole": 531.78, "r²SCAN, half a hole": 531.56, "LAK, whole hole": 531.78}, {"member": "cell 6, O 110 (In2Zn2)", "r²SCAN, whole hole": 531.61, "r²SCAN, half a hole": 531.42, "LAK, whole hole": 531.58}, {"member": "cell 6, O 112 (InGaZn2)", "r²SCAN, whole hole": 532.27, "r²SCAN, half a hole": 532.13, "LAK, whole hole": 532.18}, {"member": "cell 6, O 132 (InGaZn2)", "r²SCAN, whole hole": 532.29, "r²SCAN, half a hole": 532.21, "LAK, whole hole": 532.26}, {"member": "cell 6, O 136 (In4)", "r²SCAN, whole hole": 531.21, "r²SCAN, half a hole": 531.13, "LAK, whole hole": 531.17}, {"member": "cell 6, O 150 (In2Zn2)", "r²SCAN, whole hole": 531.89, "r²SCAN, half a hole": 531.75, "LAK, whole hole": 531.82}, {"member": "cell 6, O 152 (InGaZn)", "r²SCAN, whole hole": 532.22, "r²SCAN, half a hole": 532.24, "LAK, whole hole": 532.2}, {"member": "cell 6, O 74 (In4)", "r²SCAN, whole hole": 531.37, "r²SCAN, half a hole": 531.11, "LAK, whole hole": 531.3}, {"member": "cell 6, O 77 (Zn4)", "r²SCAN, whole hole": 532.19, "r²SCAN, half a hole": 532.1, "LAK, whole hole": 532.04}, {"member": "cell 7, O 119 (In3Ga)", "r²SCAN, whole hole": 531.61, "r²SCAN, half a hole": 531.45, "LAK, whole hole": 531.53}, {"member": "cell 7, O 124 (In3Zn)", "r²SCAN, whole hole": 531.16, "r²SCAN, half a hole": 530.97, "LAK, whole hole": 531.16}, {"member": "cell 7, O 125 (In3Zn)", "r²SCAN, whole hole": 531.88, "r²SCAN, half a hole": 531.71, "LAK, whole hole": 531.85}, {"member": "cell 7, O 129 (InZn2)", "r²SCAN, whole hole": 531.56, "r²SCAN, half a hole": 531.4, "LAK, whole hole": 531.52}, {"member": "cell 7, O 151 (In2Zn2)", "r²SCAN, whole hole": 531.76, "r²SCAN, half a hole": 531.56, "LAK, whole hole": 531.7}, {"member": "cell 7, O 152 (In2Zn2)", "r²SCAN, whole hole": 531.78, "r²SCAN, half a hole": 531.62, "LAK, whole hole": 531.71}, {"member": "cell 7, O 159 (InGaZn)", "r²SCAN, whole hole": 532.16, "r²SCAN, half a hole": 532.13, "LAK, whole hole": 532.12}, {"member": "cell 7, O 74 (InZn3)", "r²SCAN, whole hole": 531.49, "r²SCAN, half a hole": 531.21, "LAK, whole hole": 531.39}], "agreement": {"margin": 0.1, "all methods": {"on_each_member's_sign": {"agree": 56, "disagree": 0}, "on_each_pair's_order": {"agree": 1231, "disagree": 1, "too_close_to_tell": 308}}, "r²SCAN, half a hole against r²SCAN, whole hole": {"on_each_member's_sign": {"agree": 56, "disagree": 0}, "on_each_pair's_order": {"agree": 1258, "disagree": 0, "too_close_to_tell": 282}, "mean_difference": -0.163, "mean_absolute_difference_as_percent_of_the_mean_size": 0.0, "mean_absolute_difference_in_changes_between_members_as_percent_of_their_mean_size": 19.2}, "LAK, whole hole against r²SCAN, whole hole": {"on_each_member's_sign": {"agree": 56, "disagree": 0}, "on_each_pair's_order": {"agree": 1271, "disagree": 0, "too_close_to_tell": 269}, "mean_difference": -0.0552, "mean_absolute_difference_as_percent_of_the_mean_size": 0.0, "mean_absolute_difference_in_changes_between_members_as_percent_of_their_mean_size": 9.3}}}, {"quantity": "the mean energy of an O drawn at random, in eV", "methods_and_checks": ["Plane-wave PAW DFT in VASP 6.6.1, with the potentials In_d, Ga_d_GW, Zn, O and H, at 450 eV, in a periodic amorphous cell of about 72 metal atoms, made self-consistent at the one k-point (¼, ¼, ¼). Each run begins with a rough one in PBEsol, which in a charged cell gives a BRMIX warning, as it starts from neutral atoms. Every run is a single point at a structure that r²SCAN relaxed in our DFT code, in a cell that a learned potential had quenched. The O K edge is the absorption of X-rays by one O's 1s electron, in the dipole approximation, as the mean of three polarisations. The cell is made self-consistent, without spin, with a whole 1s electron or half of one taken from that O and from the cell, in the meta-GGA r²SCAN or LAK. With that density held, the empty levels are found at four special k-points. A line's energy is its level, plus the cost in total energy of the whole hole in the same functional, plus one constant for each method, which puts crystalline ZnO's highest peak at 537.6 eV, the median of seven published spectra, which span 1.1 eV. Lines are Gaussians, 1 eV wide at half height, and there are no vibrations or excitations of a second electron. Everything is for 528 to 548 eV. The edge is where the cross-section first reaches 0.25 Mb, the mean energy is weighted by it, and a peak is a maximum that stands out by 3% of the highest. An initial-state shift is the depth of r²SCAN's 1s level with no hole, less the mean in the perfect cell. The O were drawn at random. In, Ga and Zn count as bonded to O within 2.65, 2.35 and 2.5 Å, and to H within 2.45, 2.2 and 2.25, and H to O within 1.3. At three sites in r²SCAN with a whole hole, a 3×3×3 mesh in place of the four k-points changed the cross-section by 1% on average, and moved the edge and peaks by at most 0.1 eV, though a faint peak can come or go. No larger cell was tried, and no second code has repeated a spectrum. Six measured peaks of crystalline β-Ga₂O₃, In₂O₃ and Mg(OH)₂ were compared with our nearest ones. On the scale that we had fixed beforehand, from the highest peaks of ZnO and MgO, r²SCAN's with a whole hole were 1.0 eV off on average, or 30% of the peaks' spacing, which misses our bar of 15%. That matched different peaks of MgO, so after seeing the spectra we set the scale here on ZnO alone. On it the miss is 0.5 eV (15%) with a whole hole in either functional, which is no fresh test. Half a hole does as well on the oxides, but gives no separate first peak in the hydroxide. The heights weren't checked, and we found no measured spectrum of a film like these or of a defect."], "members": [{"member": "cell 1, O 109 (In2Zn2)", "r²SCAN, whole hole": 538.53, "r²SCAN, half a hole": 538.67, "LAK, whole hole": 538.51}, {"member": "cell 1, O 120 (In2GaZn)", "r²SCAN, whole hole": 538.41, "r²SCAN, half a hole": 538.67, "LAK, whole hole": 538.39}, {"member": "cell 1, O 132 (In4)", "r²SCAN, whole hole": 538.16, "r²SCAN, half a hole": 538.34, "LAK, whole hole": 538.18}, {"member": "cell 1, O 133 (Zn4)", "r²SCAN, whole hole": 538.58, "r²SCAN, half a hole": 538.9, "LAK, whole hole": 538.53}, {"member": "cell 1, O 135 (Zn4)", "r²SCAN, whole hole": 538.59, "r²SCAN, half a hole": 538.82, "LAK, whole hole": 538.51}, {"member": "cell 1, O 143 (In3Zn)", "r²SCAN, whole hole": 538.21, "r²SCAN, half a hole": 538.45, "LAK, whole hole": 538.22}, {"member": "cell 1, O 96 (In3Zn)", "r²SCAN, whole hole": 538.31, "r²SCAN, half a hole": 538.52, "LAK, whole hole": 538.33}, {"member": "cell 1, O 98 (In2Zn2)", "r²SCAN, whole hole": 538.46, "r²SCAN, half a hole": 538.6, "LAK, whole hole": 538.42}, {"member": "cell 2, O 113 (InZn3)", "r²SCAN, whole hole": 538.58, "r²SCAN, half a hole": 538.73, "LAK, whole hole": 538.52}, {"member": "cell 2, O 118 (In2Ga)", "r²SCAN, whole hole": 538.31, "r²SCAN, half a hole": 538.59, "LAK, whole hole": 538.29}, {"member": "cell 2, O 121 (InGaZn2)", "r²SCAN, whole hole": 538.36, "r²SCAN, half a hole": 538.7, "LAK, whole hole": 538.34}, {"member": "cell 2, O 143 (In2Zn2)", "r²SCAN, whole hole": 538.59, "r²SCAN, half a hole": 538.72, "LAK, whole hole": 538.56}, {"member": "cell 2, O 72 (In2Zn2)", "r²SCAN, whole hole": 537.94, "r²SCAN, half a hole": 537.99, "LAK, whole hole": 537.93}, {"member": "cell 2, O 90 (In2Zn)", "r²SCAN, whole hole": 538.23, "r²SCAN, half a hole": 538.27, "LAK, whole hole": 538.18}, {"member": "cell 2, O 97 (In3)", "r²SCAN, whole hole": 537.97, "r²SCAN, half a hole": 538.05, "LAK, whole hole": 537.97}, {"member": "cell 2, O 99 (In2GaZn)", "r²SCAN, whole hole": 538.77, "r²SCAN, half a hole": 539.06, "LAK, whole hole": 538.75}, {"member": "cell 3, O 134 (Zn3)", "r²SCAN, whole hole": 538.3, "r²SCAN, half a hole": 538.44, "LAK, whole hole": 538.2}, {"member": "cell 3, O 139 (In3Zn)", "r²SCAN, whole hole": 538.41, "r²SCAN, half a hole": 538.55, "LAK, whole hole": 538.4}, {"member": "cell 3, O 144 (In2Ga)", "r²SCAN, whole hole": 538.05, "r²SCAN, half a hole": 538.19, "LAK, whole hole": 538.02}, {"member": "cell 3, O 160 (InZn2)", "r²SCAN, whole hole": 538.46, "r²SCAN, half a hole": 538.6, "LAK, whole hole": 538.37}, {"member": "cell 3, O 80 (InZn2)", "r²SCAN, whole hole": 538.52, "r²SCAN, half a hole": 538.64, "LAK, whole hole": 538.48}, {"member": "cell 3, O 86 (InGaZn2)", "r²SCAN, whole hole": 538.84, "r²SCAN, half a hole": 539.1, "LAK, whole hole": 538.79}, {"member": "cell 3, O 90 (Zn3)", "r²SCAN, whole hole": 538.78, "r²SCAN, half a hole": 538.97, "LAK, whole hole": 538.72}, {"member": "cell 3, O 99 (GaZn3)", "r²SCAN, whole hole": 538.37, "r²SCAN, half a hole": 538.64, "LAK, whole hole": 538.28}, {"member": "cell 4, O 130 (InZn3)", "r²SCAN, whole hole": 538.73, "r²SCAN, half a hole": 538.83, "LAK, whole hole": 538.64}, {"member": "cell 4, O 139 (In3Zn)", "r²SCAN, whole hole": 538.24, "r²SCAN, half a hole": 538.35, "LAK, whole hole": 538.22}, {"member": "cell 4, O 146 (InZn3)", "r²SCAN, whole hole": 538.34, "r²SCAN, half a hole": 538.53, "LAK, whole hole": 538.27}, {"member": "cell 4, O 149 (InZn3)", "r²SCAN, whole hole": 538.74, "r²SCAN, half a hole": 538.91, "LAK, whole hole": 538.69}, {"member": "cell 4, O 158 (In2Zn)", "r²SCAN, whole hole": 538.38, "r²SCAN, half a hole": 538.5, "LAK, whole hole": 538.35}, {"member": "cell 4, O 159 (In3Zn)", "r²SCAN, whole hole": 538.09, "r²SCAN, half a hole": 538.24, "LAK, whole hole": 538.06}, {"member": "cell 4, O 76 (In2Zn2)", "r²SCAN, whole hole": 538.34, "r²SCAN, half a hole": 538.48, "LAK, whole hole": 538.31}, {"member": "cell 4, O 99 (InZn3)", "r²SCAN, whole hole": 538.69, "r²SCAN, half a hole": 538.88, "LAK, whole hole": 538.63}, {"member": "cell 5, O 106 (InZn3)", "r²SCAN, whole hole": 538.69, "r²SCAN, half a hole": 538.94, "LAK, whole hole": 538.66}, {"member": "cell 5, O 118 (In2Zn)", "r²SCAN, whole hole": 538.6, "r²SCAN, half a hole": 538.73, "LAK, whole hole": 538.58}, {"member": "cell 5, O 129 (In3Zn)", "r²SCAN, whole hole": 538.4, "r²SCAN, half a hole": 538.53, "LAK, whole hole": 538.4}, {"member": "cell 5, O 134 (InGaZn2)", "r²SCAN, whole hole": 538.46, "r²SCAN, half a hole": 538.7, "LAK, whole hole": 538.41}, {"member": "cell 5, O 89 (In3Zn)", "r²SCAN, whole hole": 538.26, "r²SCAN, half a hole": 538.43, "LAK, whole hole": 538.24}, {"member": "cell 5, O 91 (In2Zn2)", "r²SCAN, whole hole": 538.14, "r²SCAN, half a hole": 538.39, "LAK, whole hole": 538.1}, {"member": "cell 5, O 96 (In2Zn2)", "r²SCAN, whole hole": 538.12, "r²SCAN, half a hole": 538.16, "LAK, whole hole": 538.09}, {"member": "cell 5, O 99 (In3Zn)", "r²SCAN, whole hole": 538.67, "r²SCAN, half a hole": 538.82, "LAK, whole hole": 538.68}, {"member": "cell 6, O 110 (In2Zn2)", "r²SCAN, whole hole": 538.05, "r²SCAN, half a hole": 538.16, "LAK, whole hole": 538.01}, {"member": "cell 6, O 112 (InGaZn2)", "r²SCAN, whole hole": 538.58, "r²SCAN, half a hole": 538.92, "LAK, whole hole": 538.56}, {"member": "cell 6, O 132 (InGaZn2)", "r²SCAN, whole hole": 538.32, "r²SCAN, half a hole": 538.61, "LAK, whole hole": 538.29}, {"member": "cell 6, O 136 (In4)", "r²SCAN, whole hole": 538.29, "r²SCAN, half a hole": 538.41, "LAK, whole hole": 538.27}, {"member": "cell 6, O 150 (In2Zn2)", "r²SCAN, whole hole": 538.16, "r²SCAN, half a hole": 538.34, "LAK, whole hole": 538.13}, {"member": "cell 6, O 152 (InGaZn)", "r²SCAN, whole hole": 538.49, "r²SCAN, half a hole": 538.79, "LAK, whole hole": 538.45}, {"member": "cell 6, O 74 (In4)", "r²SCAN, whole hole": 538.56, "r²SCAN, half a hole": 538.58, "LAK, whole hole": 538.54}, {"member": "cell 6, O 77 (Zn4)", "r²SCAN, whole hole": 538.75, "r²SCAN, half a hole": 539.02, "LAK, whole hole": 538.63}, {"member": "cell 7, O 119 (In3Ga)", "r²SCAN, whole hole": 538.37, "r²SCAN, half a hole": 538.57, "LAK, whole hole": 538.37}, {"member": "cell 7, O 124 (In3Zn)", "r²SCAN, whole hole": 537.92, "r²SCAN, half a hole": 537.95, "LAK, whole hole": 537.9}, {"member": "cell 7, O 125 (In3Zn)", "r²SCAN, whole hole": 538.27, "r²SCAN, half a hole": 538.49, "LAK, whole hole": 538.25}, {"member": "cell 7, O 129 (InZn2)", "r²SCAN, whole hole": 538.27, "r²SCAN, half a hole": 538.35, "LAK, whole hole": 538.24}, {"member": "cell 7, O 151 (In2Zn2)", "r²SCAN, whole hole": 538.57, "r²SCAN, half a hole": 538.75, "LAK, whole hole": 538.56}, {"member": "cell 7, O 152 (In2Zn2)", "r²SCAN, whole hole": 538.48, "r²SCAN, half a hole": 538.64, "LAK, whole hole": 538.43}, {"member": "cell 7, O 159 (InGaZn)", "r²SCAN, whole hole": 538.51, "r²SCAN, half a hole": 538.8, "LAK, whole hole": 538.47}, {"member": "cell 7, O 74 (InZn3)", "r²SCAN, whole hole": 538.32, "r²SCAN, half a hole": 538.44, "LAK, whole hole": 538.29}], "agreement": {"margin": 0.1, "all methods": {"on_each_member's_sign": {"agree": 56, "disagree": 0}, "on_each_pair's_order": {"agree": 1024, "disagree": 3, "too_close_to_tell": 513}}, "r²SCAN, half a hole against r²SCAN, whole hole": {"on_each_member's_sign": {"agree": 56, "disagree": 0}, "on_each_pair's_order": {"agree": 1063, "disagree": 1, "too_close_to_tell": 476}, "mean_difference": 0.177, "mean_absolute_difference_as_percent_of_the_mean_size": 0.0, "mean_absolute_difference_in_changes_between_members_as_percent_of_their_mean_size": 35.4}, "LAK, whole hole against r²SCAN, whole hole": {"on_each_member's_sign": {"agree": 56, "disagree": 0}, "on_each_pair's_order": {"agree": 1109, "disagree": 0, "too_close_to_tell": 431}, "mean_difference": -0.0343, "mean_absolute_difference_as_percent_of_the_mean_size": 0.0, "mean_absolute_difference_in_changes_between_members_as_percent_of_their_mean_size": 12.0}}}]}